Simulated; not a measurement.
{"formula": "CaF2", "space_group": "Fm-3m", "property": "relaxed structure and ground state", "method": {"name": "PBE+D3", "program": "dft", "in_general": "The crystal is relaxed with density functional theory in a plane-wave PAW code, using PBE+D3, with spin. That is PBE, a GGA functional, with the D3(BJ) correction for dispersion forces. DFT starts from a learned potential's guess (PET-MAD or PET-OMat) where that lies near the starting structure, and from the starting structure too where the guess goes far. A few collinear magnetic orders are tried wherever a moment survives, and the relaxation keeps the starting symmetry unless such an order lowers it. All this is at 0 K, for perfectly ordered crystals, without zero-point energy, spin–orbit coupling or a Hubbard U."}, "values": {"volume_Å3_per_atom": 13.63, "density_g_per_cm3": 3.17, "formation_energy_eV_per_atom": -3.993, "band_gap_eV": 7.28, "least_direct_gap_eV": 7.53, "magnetic_order": "none"}, "structure": {"cell": {"a": 5.469}, "sites": [["Ca", "4a", 0, 0, 0], ["F", "8c", 0.25, 0.25, 0.25]], "relaxed_in": "PBE+D3", "starting_structure": "a measured one from the Crystallography Open Database", "before_relaxation": {"space_group": "Fm-3m", "cell": {"a": 5.463}, "sites": [["Ca", "4a", 0, 0, 0], ["F", "8c", 0.25, 0.25, 0.25]]}}, "measured": ["Measured at 298 K: a = 5.463 Å (Schreyer et al., Journal of Applied Crystallography, 2014; COD 2300449). The relaxed volume is 0.3% larger."], "notes_on_the_results": {"notes": ["Relaxed CaF₂: space group Fm-3m, 3 atoms in the primitive cell, 13.63 Å³ per atom, 3.17 g/cm³", "Neighbours: Ca has 8 F at 2.37 Å [CaF₈ cube]. F has 4 Ca at 2.37 Å. The shortest Ca–Ca distance is 3.87 Å.", "Formation energy: −3.993 eV per atom, from fcc Ca (space group Fm-3m) and F₂ molecules.", "Magnetism: no moments survive from a start with parallel spins.", "Band gap (PBE+D3): 7.28 eV, indirect, from X to Γ. The least direct gap is 7.53 eV, at Γ."]}, "run_times": {"this_calculation": ["PBE+D3 single point, 2 runs (3 atoms): 1 s (6×6×6 k-mesh, spin-polarised) and 1 s (1,024 k-points) on 4 vCPUs (Intel Xeon).", "PBE+D3 relaxation (3 atoms, 6×6×6 k-mesh, 4 steps): 1 s on 4 vCPUs (Intel Xeon).", "PBE+D3 single point with band energies, 2 runs (3 atoms, 6×6×6 k-mesh): 1 s (bands at 68 k-points) and 1 s (bands at 12 k-points) on 4 vCPUs (Intel Xeon).", "s-dftd3, D3 dispersion energies at several volumes (3 atoms): 1 s on 4 vCPUs (AMD EPYC).", "Together these used 24 vCPU-seconds."]}}